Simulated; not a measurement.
{"formula": "Ba3MgSb2O9", "space_group": "P-3m1", "property": "lattice thermal conductivity", "of": {"temperature_K": 300}, "method": {"name": "the phonons' Boltzmann equation with three-phonon, four-phonon and isotope scattering, and wave-like tunnelling between branches, on forces from r²SCAN", "program": "The DFT code, phono3py 4.13 and FourPhonon 1.3, with our own scripts for the force constants", "known_error": "In our test of r²SCAN near 300 K on 44 crystals that are bonded in three dimensions, it lay typically 13% above single crystals' measured values and 50% above polycrystals', and one in ten was off by a factor of 2."}, "notes": ["The crystal is taken as perfectly ordered, and any mixing of its elements on one kind of site, as in a solid solution, would usually lower the conductivity, and greatly if their masses differ widely.", "The conductivity is a mean over directions, for the perfect lattice as it is at 0 K, whether or not that survives to this temperature.", "The force constants were fitted to the forces in 84 randomly displaced supercells, with Born charges found by perturbation theory with r²SCAN.", "The strongest bonds set the cubic forces' share, which says little of a loosely held atom.", "The carriers' medians are weighted by the heat that each mode carries, and that of the free path needn't be the product of the other two. These medians follow whichever modes still carry the heat, so more scattering can raise them.", "Branches are counted from the lowest at each wavevector.", "The phonons' mesh has 567 wavevectors, and a listed mode's share of the heat is that of all its equivalent wavevectors together. The modes nearest Γ also stand for the longer waves that the mesh misses, so their shares, and those of the lowest frequencies, depend on the mesh.", "Tunnelling between branches is in the conductivity, and is left out of the shares of the heat and of the medians.", "An element's sites are numbered in the order in which the structure lists them.", "Wavevectors q are in the reciprocal axes of the conventional cell.", "The values leave out spin–orbit coupling.", "The remaining notes are on the crystal's structure and ground state.", "The gap in r²SCAN is typically 20 to 30% too narrow, by our tests."], "values": {"conductivity_W_per_m_K": 5.6, "conductivity_by_axis_W_per_m_K": {"a": 5.8, "b": 5.8, "c": 5.1}, "isotopically_pure_conductivity_W_per_m_K": 5.6, "conductivity_in_100_nm_grains_W_per_m_K": 3.7, "conductivity_by_axis_within_one_100_nm_grain_W_per_m_K": {"a": 3.9, "b": 3.9, "c": 3.4}, "frequency_below_which_heat_is_carried_in_100_nm_grains_cm-1": {"50%": 82, "90%": 241}, "percent_of_heat_by_the_lowest_three_branches_in_100_nm_grains": 64, "lattice_thermal_diffusivity_mm2_per_s": 2.3, "isochoric_heat_capacity_MJ_per_m3_K": 2.47, "heat_carriers": {"median_free_path_nm": 45, "median_speed_km_per_s": 3.3, "median_lifetime_ps": 13, "percent_of_heat_capacity_that_carries_half_the_heat": 0.61}, "frequency_below_which_heat_is_carried_cm-1": {"50%": 61, "90%": 186}, "percent_of_heat_by_frequency_cm-1": {"0 to 50": 36, "50 to 100": 40, "100 to 150": 7, "150 to 200": 8, "200 to 250": 3, "250 to 300": 2, "over 300": 4}, "percent_of_heat_by_branch": {"1": 21, "2": 25, "3": 30, "4": 1, "5": 2, "6": 1, "7 to 45": 21}, "modes_that_carry_the_most_heat": [{"branch": 3, "at": "q = (1/9, 0, 0)", "equivalent_wavevectors": 6, "frequency_cm-1": 46, "speed_km_per_s": 6.0, "lifetime_ps": 34, "percent_of_heat": 9.3}, {"branch": 2, "at": "q = (1/9, 0, 0)", "equivalent_wavevectors": 6, "frequency_cm-1": 27, "speed_km_per_s": 3.6, "lifetime_ps": 43, "percent_of_heat": 4.3}, {"branch": 3, "at": "q = (0, 0, 1/7)", "equivalent_wavevectors": 2, "frequency_cm-1": 43, "speed_km_per_s": 6.2, "lifetime_ps": 39, "percent_of_heat": 3.8}, {"branch": 3, "at": "q = (1/9, 0, 1/7)", "equivalent_wavevectors": 6, "frequency_cm-1": 61, "speed_km_per_s": 5.7, "lifetime_ps": 18, "percent_of_heat": 3.6}, {"branch": 2, "at": "q = (0, 1/9, 1/7)", "equivalent_wavevectors": 6, "frequency_cm-1": 38, "speed_km_per_s": 3.7, "lifetime_ps": 33, "percent_of_heat": 2.8}, {"branch": 3, "at": "q = (0, 1/9, 1/7)", "equivalent_wavevectors": 6, "frequency_cm-1": 57, "speed_km_per_s": 5.4, "lifetime_ps": 15, "percent_of_heat": 2.7}, {"branch": 1, "at": "q = (0, 1/9, 1/7)", "equivalent_wavevectors": 6, "frequency_cm-1": 38, "speed_km_per_s": 3.6, "lifetime_ps": 32, "percent_of_heat": 2.7}, {"branch": 2, "at": "q = (1/9, 0, 1/7)", "equivalent_wavevectors": 6, "frequency_cm-1": 38, "speed_km_per_s": 3.7, "lifetime_ps": 31, "percent_of_heat": 2.7}], "heat_capacity_weighted_anharmonic_linewidth_percent_of_frequency": 2.0, "cubic_forces_at_classical_thermal_displacements_percent_of_harmonic": 15, "four_phonon_percent_of_heat_carrying_phonons_scattering": 5, "tunnelling_percent_of_conductivity": 7}, "structure": {"cell": {"a": 5.775, "c": 7.094}, "sites": [["Ba", "1a", 0, 0, 0], ["Ba", "2d", "1/3", "2/3", 0.3423], ["Mg", "1b", 0, 0, 0.5], ["Sb", "2d", "1/3", "2/3", 0.8265], ["O", "3e", 0.5, 0, 0], ["O", "6i", 0.1706, 0.8294, 0.6763]], "relaxed_in": "r²SCAN", "starting_structure": "a calculated one from the Open Quantum Materials Database"}, "ground_state": {"method": "r²SCAN", "program": "dft", "energy_above_hull_meV_per_atom": 7, "magnetic_order": "none"}, "notes_on_the_results": {"notes": ["The conductivity would be 6% higher without four-phonon scattering, and unchanged in the relaxation-time approximation.", "Our own correction for the longest sound waves, which phono3py's mesh samples poorly, gives 15% of the conductivity.", "The grains' walls are taken to scatter every phonon. The conductivity in grains includes 0.39 W/(m K) of tunnelling, which was calculated again with the walls' scattering added to the modes' widths. The values by axis within one grain include tunnelling.", "Tunnelling isn't calculated again for the mean values without four-phonon scattering and with one isotope of each element, but is held at 0.39 W/(m K).", "By the fitted force constants, the lowest optical mode at Γ is 108 cm⁻¹, moving the atoms mostly along c, with 92% of its kinetic energy on Ba (77% on Ba1 and 15% on Ba2); and the lowest mode of the waves that double the cell, at A, is 66 cm⁻¹, moving the atoms mostly perpendicular to c, with 54% of its kinetic energy on Ba (34% on Ba1 and 20% on Ba2), 32% on Sb and 15% on O. A mode can be low because its atoms are heavy, so these shares needn't show which atom is held most loosely.", "A separate calculation of its harmonic spectrum, by frozen waves, found no imaginary mode at its own wavevectors.", "The remaining notes are on the crystal's structure and ground state.", "The crystal lies 7 meV per atom above another structure of this formula, a measured one (COD 4000604) in space group P6_3/mmc."]}, "run_times": {"this_property": ["Drawing of randomly displaced supercells: 2 s on 4 vCPUs (AMD EPYC).", "r²SCAN single point, 80 runs: from 5 s (60 atoms, 6 k-points) to 28 s (75 atoms, 9 k-points) on 16 vCPUs, summing to 16 min.", "r²SCAN single point, 8 runs (45 atoms): from 21 s (2×2×2 k-mesh) to 23 s (9 k-points) on 4 vCPUs (AMD EPYC), summing to 2.9 min.", "r²SCAN DFPT permittivity and Born charges with their ground state (15 atoms, 100 k-points, further k-points of its own for the field's response): 25 s on 16 vCPUs (AMD EPYC).", "phono3py and FourPhonon, phonon Boltzmann transport with three-phonon scattering and randomly sampled four-phonon processes, after a fit of force constants to given forces (15 atoms, 567 three-phonon q-points): 4.0 min on 16 vCPUs (Intel Xeon).", "Together these used 5.6 vCPU-hours."]}}